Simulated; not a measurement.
{"series": "Wet etching by water, with 2 further water molecules: M(OH)₂ with two M′H₃ groups, one of which leaves", "what_changes": "the elements M and M′", "about": "These values are gathered from the members' own records, and the series may have further members that aren't given here. A pair of members is compared in the methods that have both. The methods disagree on it if two put it in opposite orders, each by more than any stated margin, and it's otherwise too close to tell if one is within that margin. Signs are counted likewise. A percentage is null where the mean size is within the margin. Agreement between methods doesn't show that they're right.", "quantities": [{"quantity": "the free-energy barrier at 25 °C, in kJ/mol, as the largest rise from the separate reactants, their complex or an intermediate", "methods_and_checks": ["Each cluster is a free molecule, whose name gives the bond that breaks after a dash, or as atoms 1 and 2 of its SMILES, and one step's rate isn't a film's etch rate. The functionals' values are def2-TZVPD single points by PySCF 2.15.1, in SMD water unless another continuum is named, on B3LYP-D4's structures, which a learned potential proposed, and with B3LYP-D4's vibrations. Any CCSD(T) is Psi4 1.11's DLPNO, with MP2's correction to the basis limit and ωB97M-V's solvation. The separate reactants are the cluster alone, and the etchant with its waters, each at 1 mol/L but for water, which is pure. Every method's barrier is along the path whose top is the lowest found by ωB97M-V, though it may start from a minimum beside that path, and every method's highest free energy is on that same path, which needn't be the lowest by the other methods. These calculations missed their check against measurements. ωB97M-V's barriers are 13 kJ/mol (17%) off on average for molecules in water, and order 49 of 53 clearly different pairs rightly, but its differences are about as far off as the measured ones are large. Against films' etch rates it's 27 kJ/mol (30%) off for Si, Ge and their compounds, and 44 (54%) too low for metals' oxides. It orders only 24 of 35 clear pairs of films rightly, and wrongly makes nitride faster than silica in dilute HF, and Ge slower than Si in H₂O₂."], "members": [{"member": "Si(SiH₃)(OH)₂–SiH₃", "note": "Direct. Its record lists a doubt.", "ωB97M-V": 96.1, "PBE0-D3(BJ)": 96.1, "r²SCAN-D4": 89.1, "LC-ωPBE-D3(BJ)": 111.3, "CCSD(T)": 112.0, "ωB97M-V in C-PCM": 102.8}, {"member": "Si(GeH₃)(OH)₂–GeH₃", "note": "Associative.", "ωB97M-V": 79.5, "PBE0-D3(BJ)": 73.8, "r²SCAN-D4": 65.9, "LC-ωPBE-D3(BJ)": 90.9, "ωB97M-V in C-PCM": 84.6}, {"member": "Ge(SiH₃)(OH)₂–SiH₃", "note": "Direct.", "ωB97M-V": 163.8, "PBE0-D3(BJ)": 158.4, "r²SCAN-D4": 156.2, "LC-ωPBE-D3(BJ)": 176.6, "ωB97M-V in C-PCM": 168.6}, {"member": "Ge(GeH₃)(OH)₂–GeH₃", "note": "Direct.", "ωB97M-V": 147.6, "PBE0-D3(BJ)": 141.3, "r²SCAN-D4": 132.0, "LC-ωPBE-D3(BJ)": 162.2, "ωB97M-V in C-PCM": 149.4}], "agreement": {"margin": 4.0, "all methods": {"on_each_member's_sign": {"agree": 4, "disagree": 0}, "on_each_pair's_order": {"agree": 6, "disagree": 0}}, "PBE0-D3(BJ) against ωB97M-V": {"on_each_member's_sign": {"agree": 4, "disagree": 0}, "on_each_pair's_order": {"agree": 6, "disagree": 0}, "mean_difference": -4.35, "mean_absolute_difference_as_percent_of_the_mean_size": 3.6, "mean_absolute_difference_in_changes_between_members_as_percent_of_their_mean_size": 6.3}, "r²SCAN-D4 against ωB97M-V": {"on_each_member's_sign": {"agree": 4, "disagree": 0}, "on_each_pair's_order": {"agree": 6, "disagree": 0}, "mean_difference": -11.0, "mean_absolute_difference_as_percent_of_the_mean_size": 9.0, "mean_absolute_difference_in_changes_between_members_as_percent_of_their_mean_size": 10.4}, "LC-ωPBE-D3(BJ) against ωB97M-V": {"on_each_member's_sign": {"agree": 4, "disagree": 0}, "on_each_pair's_order": {"agree": 6, "disagree": 0}, "mean_difference": 13.5, "mean_absolute_difference_as_percent_of_the_mean_size": 11.1, "mean_absolute_difference_in_changes_between_members_as_percent_of_their_mean_size": 4.3}, "ωB97M-V in C-PCM against ωB97M-V": {"on_each_member's_sign": {"agree": 4, "disagree": 0}, "on_each_pair's_order": {"agree": 6, "disagree": 0}, "mean_difference": 4.6, "mean_absolute_difference_as_percent_of_the_mean_size": 3.8, "mean_absolute_difference_in_changes_between_members_as_percent_of_their_mean_size": 4.9}}}, {"quantity": "the path's highest free energy above the separate reactants at 25 °C, in kJ/mol", "methods_and_checks": ["Each cluster is a free molecule, whose name gives the bond that breaks after a dash, or as atoms 1 and 2 of its SMILES, and one step's rate isn't a film's etch rate. The functionals' values are def2-TZVPD single points by PySCF 2.15.1, in SMD water unless another continuum is named, on B3LYP-D4's structures, which a learned potential proposed, and with B3LYP-D4's vibrations. Any CCSD(T) is Psi4 1.11's DLPNO, with MP2's correction to the basis limit and ωB97M-V's solvation. The separate reactants are the cluster alone, and the etchant with its waters, each at 1 mol/L but for water, which is pure. Every method's barrier is along the path whose top is the lowest found by ωB97M-V, though it may start from a minimum beside that path, and every method's highest free energy is on that same path, which needn't be the lowest by the other methods. These calculations missed their check against measurements. ωB97M-V's barriers are 13 kJ/mol (17%) off on average for molecules in water, and order 49 of 53 clearly different pairs rightly, but its differences are about as far off as the measured ones are large. Against films' etch rates it's 27 kJ/mol (30%) off for Si, Ge and their compounds, and 44 (54%) too low for metals' oxides. It orders only 24 of 35 clear pairs of films rightly, and wrongly makes nitride faster than silica in dilute HF, and Ge slower than Si in H₂O₂."], "members": [{"member": "Si(SiH₃)(OH)₂–SiH₃", "ωB97M-V": 96.1, "PBE0-D3(BJ)": 96.1, "r²SCAN-D4": 89.1, "LC-ωPBE-D3(BJ)": 111.3, "CCSD(T)": 112.0, "ωB97M-V in C-PCM": 102.8}, {"member": "Si(GeH₃)(OH)₂–GeH₃", "ωB97M-V": 79.5, "PBE0-D3(BJ)": 73.8, "r²SCAN-D4": 65.9, "LC-ωPBE-D3(BJ)": 90.9, "ωB97M-V in C-PCM": 84.6}, {"member": "Ge(SiH₃)(OH)₂–SiH₃", "ωB97M-V": 163.8, "PBE0-D3(BJ)": 158.4, "r²SCAN-D4": 156.2, "LC-ωPBE-D3(BJ)": 176.6, "ωB97M-V in C-PCM": 168.6}, {"member": "Ge(GeH₃)(OH)₂–GeH₃", "ωB97M-V": 147.6, "PBE0-D3(BJ)": 141.3, "r²SCAN-D4": 132.0, "LC-ωPBE-D3(BJ)": 162.2, "ωB97M-V in C-PCM": 149.4}], "agreement": {"margin": 4.0, "all methods": {"on_each_member's_sign": {"agree": 4, "disagree": 0}, "on_each_pair's_order": {"agree": 6, "disagree": 0}}, "PBE0-D3(BJ) against ωB97M-V": {"on_each_member's_sign": {"agree": 4, "disagree": 0}, "on_each_pair's_order": {"agree": 6, "disagree": 0}, "mean_difference": -4.35, "mean_absolute_difference_as_percent_of_the_mean_size": 3.6, "mean_absolute_difference_in_changes_between_members_as_percent_of_their_mean_size": 6.3}, "r²SCAN-D4 against ωB97M-V": {"on_each_member's_sign": {"agree": 4, "disagree": 0}, "on_each_pair's_order": {"agree": 6, "disagree": 0}, "mean_difference": -11.0, "mean_absolute_difference_as_percent_of_the_mean_size": 9.0, "mean_absolute_difference_in_changes_between_members_as_percent_of_their_mean_size": 10.4}, "LC-ωPBE-D3(BJ) against ωB97M-V": {"on_each_member's_sign": {"agree": 4, "disagree": 0}, "on_each_pair's_order": {"agree": 6, "disagree": 0}, "mean_difference": 13.5, "mean_absolute_difference_as_percent_of_the_mean_size": 11.1, "mean_absolute_difference_in_changes_between_members_as_percent_of_their_mean_size": 4.3}, "ωB97M-V in C-PCM against ωB97M-V": {"on_each_member's_sign": {"agree": 4, "disagree": 0}, "on_each_pair's_order": {"agree": 6, "disagree": 0}, "mean_difference": 4.6, "mean_absolute_difference_as_percent_of_the_mean_size": 3.8, "mean_absolute_difference_in_changes_between_members_as_percent_of_their_mean_size": 4.9}}}, {"quantity": "the free energy of the whole reaction with the neutral reagent, between separate molecules with no explicit water at 25 °C, in kJ/mol", "methods_and_checks": ["Each cluster is a free molecule, whose name gives the bond that breaks after a dash, or as atoms 1 and 2 of its SMILES, and one step's rate isn't a film's etch rate. The functionals' values are def2-TZVPD single points by PySCF 2.15.1, in SMD water unless another continuum is named, on B3LYP-D4's structures, which a learned potential proposed, and with B3LYP-D4's vibrations. Any CCSD(T) is Psi4 1.11's DLPNO, with MP2's correction to the basis limit and ωB97M-V's solvation. The separate reactants are the cluster alone, and the etchant with its waters, each at 1 mol/L but for water, which is pure.", "Against eight measured equilibria, ωB97M-V's net reactions are 28 kJ/mol (109%) too favourable for the four in which HF replaces a borate's OH, and 6 (47%) off on average for the rest."], "members": [{"member": "Si(SiH₃)(OH)₂–SiH₃", "ωB97M-V": -127.6, "PBE0-D3(BJ)": -106.6, "r²SCAN-D4": -122.2, "LC-ωPBE-D3(BJ)": -113.1, "CCSD(T)": -122.5, "ωB97M-V in C-PCM": -131.7}, {"member": "Si(GeH₃)(OH)₂–GeH₃", "ωB97M-V": -110.1, "PBE0-D3(BJ)": -94.5, "r²SCAN-D4": -108.8, "LC-ωPBE-D3(BJ)": -100.9, "CCSD(T)": -106.2, "ωB97M-V in C-PCM": -114.1}, {"member": "Ge(SiH₃)(OH)₂–SiH₃", "ωB97M-V": -41.9, "PBE0-D3(BJ)": -27.2, "r²SCAN-D4": -40.2, "LC-ωPBE-D3(BJ)": -33.3, "CCSD(T)": -37.3, "ωB97M-V in C-PCM": -43.0}, {"member": "Ge(GeH₃)(OH)₂–GeH₃", "ωB97M-V": -26.6, "PBE0-D3(BJ)": -15.2, "r²SCAN-D4": -27.3, "LC-ωPBE-D3(BJ)": -22.6, "CCSD(T)": -22.3, "ωB97M-V in C-PCM": -28.3}], "agreement": {"margin": 4.0, "all methods": {"on_each_member's_sign": {"agree": 4, "disagree": 0}, "on_each_pair's_order": {"agree": 6, "disagree": 0}}, "PBE0-D3(BJ) against ωB97M-V": {"on_each_member's_sign": {"agree": 4, "disagree": 0}, "on_each_pair's_order": {"agree": 6, "disagree": 0}, "mean_difference": 15.7, "mean_absolute_difference_as_percent_of_the_mean_size": 20.5, "mean_absolute_difference_in_changes_between_members_as_percent_of_their_mean_size": 8.0}, "r²SCAN-D4 against ωB97M-V": {"on_each_member's_sign": {"agree": 4, "disagree": 0}, "on_each_pair's_order": {"agree": 6, "disagree": 0}, "mean_difference": 1.92, "mean_absolute_difference_as_percent_of_the_mean_size": 3.0, "mean_absolute_difference_in_changes_between_members_as_percent_of_their_mean_size": 5.0}, "LC-ωPBE-D3(BJ) against ωB97M-V": {"on_each_member's_sign": {"agree": 4, "disagree": 0}, "on_each_pair's_order": {"agree": 6, "disagree": 0}, "mean_difference": 9.07, "mean_absolute_difference_as_percent_of_the_mean_size": 11.9, "mean_absolute_difference_in_changes_between_members_as_percent_of_their_mean_size": 8.6}, "CCSD(T) against ωB97M-V": {"on_each_member's_sign": {"agree": 4, "disagree": 0}, "on_each_pair's_order": {"agree": 6, "disagree": 0}, "mean_difference": 4.47, "mean_absolute_difference_as_percent_of_the_mean_size": 5.8, "mean_absolute_difference_in_changes_between_members_as_percent_of_their_mean_size": 1.1}, "ωB97M-V in C-PCM against ωB97M-V": {"on_each_member's_sign": {"agree": 4, "disagree": 0}, "on_each_pair's_order": {"agree": 6, "disagree": 0}, "mean_difference": -2.72, "mean_absolute_difference_as_percent_of_the_mean_size": 3.6, "mean_absolute_difference_in_changes_between_members_as_percent_of_their_mean_size": 3.0}}}]}